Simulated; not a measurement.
{"material": "amorphous SiO₂/largely crystalline HfO₂ with an oxide layer of 75% Ce and 25% Sr", "family": "dipole layers between amorphous silica and largely crystalline hafnia", "design": {"dopant": "Sr", "codopant": "Ce", "share": 75}, "added_cations_1e14_per_cm2": {"Ce": 5.44, "Sr": 1.81}, "method": "Learned potentials made this structure. NEP89 quenched the two films, and PET-MAD relaxed them, and then, with every mass set to 25 u, melted the middle of the stack at 5000 K, held it at 3200 K for 4.5 ps, cooled it to 1400 K in 9 ps and then to 100 K, and relaxed it. r²SCAN at 500 eV (PAW, Γ point, dipole correction) then relaxed it for up to 12 steps, towards 0.12 eV/Å. Atoms tagged 0 stayed where the potentials put them, and those tagged 2 moved as one body. The undoped stacks' and crystalline oxides' values were calculated beforehand in the DFT code, with the same PAW files. A threshold shift is the vacuum step of a blank, which is the same stack with a layer of HfO₂, less this stack's.", "check_against_measurements": "This method missed its check: for six elements, differences between mean shifts were 0.32 V off, where 0.25 was allowed and predicting no change gives 0.44. That supports a large change's direction, and not its size. The other quantities are unchecked. No measured shift was compared for Ce. Measured with Sr alone, in other stacks: the most negative of five caps of unknown dose (Kirsch et al., Applied Physics Letters, 2008), whose shifts were 0.25 to 0.6 V in size (Sivasubramani et al., VLSI Symposium 2007).", "limits": "There is no silicon channel, gate metal or fixed charge, and the layer was put at the interface by hand. The potentials have no explicit long-range electrostatics. PET-MAD's energies favour large dipoles more than r²SCAN's do, so it probably exaggerates differences between layers. The slab's free faces can set its gap. The melt's height is fixed by an assumed volume for each oxide, which the added thickness mostly repeats.", "note": "This is one small glass. Its step scatters from glass to glass by 0.6 to 1.2 V, depending on the layer, so only the mean of many is a prediction. A state's shares are as the DFT code divides it among the atoms, and another division would give other shares.", "zero_of_the_shifts": "The blank only adds HfO₂ to HfO₂, which should shift nothing, yet its vacuum step lies 0.26 ± 0.05 V from that of the stack with no layer, for an unknown cause. So the zero of these shifts is unsure by about that much, and those from the blank were mostly more negative than the measured ones.", "threshold_shift_of_all_cells_V": {"mean": -0.599, "standard_error": 0.063, "cells": 122, "mean_from_the_stack_with_no_layer": -0.347}, "r2SCAN": {"vacuum_step_hafnia_less_silica_eV": -0.274, "slab_gap_eV": 1.836, "highest_filled_state_shares": {"O": 0.95, "Si": 0.0, "Hf": 0.04, "Ce": 0.0, "Sr": 0.0}, "lowest_empty_state_shares": {"O": 0.04, "Si": 0.0, "Hf": 0.0, "Ce": 0.96, "Sr": 0.0}, "threshold_shift_V": -0.692, "largest_force_left_eV_per_angstrom": 0.108, "dopants": {"Ce": {"effective_coordination_number": 5.09, "oxygen_bond_angstrom": 2.231, "share_of_its_oxygens_on_Si": 0.39, "share_of_its_oxygens_on_Hf": 0.48}, "Sr": {"effective_coordination_number": 5.26, "oxygen_bond_angstrom": 2.545, "share_of_its_oxygens_on_Si": 0.89, "share_of_its_oxygens_on_Hf": 0.33}}, "Si_O_Si_bridges": 40, "oxygens_on_one_Si": 16, "O_O_bonds": 0}, "HSE06_on_that_structure": {"vacuum_step_hafnia_less_silica_eV": -0.35, "slab_gap_eV": 3.372}, "structure_from_the_learned_potentials": {"cell_angstrom": [10.5, 10.5, 29.0], "elements": "O Si Si Si O O O Si O O O O O O O Si O O Si Si O O Si O O Si O O Si O Si O Si O Si O O O Si O O O O O Si Si O O O Si O O O O Si O O Si O O O O O Si O Si O Si Si Si O O O O Hf O O O Hf Hf O Hf O Hf Hf O O Hf O O O O Hf O O O O Hf Hf O O O Hf O O Hf O O O O Hf O Hf Hf O O Hf Hf Hf O O O O O O O O O Hf O O Hf Hf Hf Hf O O O O Hf O O O O O Ce O O O O O Ce O Sr Ce O O Ce O Sr O Ce Ce O O O", "tags": "0001010110010101001110110111000101111000000100001001010101111010110001011212121111122222121211121222222211212221121212112122121111212212112221111111111111111111111111", "positions_angstrom": [[7.743, 0.365, 5.373], [9.655, 6.299, 7.992], [7.18, 1.645, 6.248], [9.805, 7.368, 10.916], [1.966, 5.513, 5.575], [2.728, 3.811, 9.558], [10.245, 7.582, 7.207], [1.981, 8.974, 10.072], [8.385, 0.766, 11.877], [6.762, 8.245, 5.179], [7.498, 1.3, 7.826], [0.317, 2.089, 10.905], [8.402, 5.485, 7.342], [9.625, 0.113, 9.675], [0.429, 5.288, 7.914], [7.575, 0.236, 15.318], [3.124, 0.401, 6.6], [3.268, 7.054, 7.338], [8.678, 8.219, 16.203], [2.706, 4.432, 11.064], [4.887, 4.263, 17.102], [9.973, 4.476, 5.622], [4.0, 6.996, 10.829], [4.914, 2.553, 15.087], [5.882, 6.712, 7.166], [7.484, 1.829, 12.755], [8.902, 8.671, 11.304], [5.605, 5.065, 14.616], [1.796, 0.036, 7.47], [5.55, 1.588, 6.049], [4.544, 6.226, 7.924], [0.763, 7.944, 10.416], [3.195, 3.532, 8.016], [9.247, 6.59, 9.52], [1.045, 2.541, 12.387], [7.964, 0.874, 16.755], [10.436, 2.576, 13.52], [1.057, 1.199, 8.364], [6.973, 10.341, 8.375], [4.412, 6.795, 5.04], [4.245, 4.676, 7.542], [9.366, 8.758, 5.188], [4.045, 2.17, 8.125], [2.666, 6.051, 10.935], [7.913, 9.271, 5.768], [8.308, 4.665, 5.944], [7.144, 5.593, 5.141], [2.264, 9.379, 8.515], [3.842, 4.13, 12.156], [2.872, 6.86, 5.76], [5.365, 10.351, 8.017], [4.794, 6.494, 9.491], [7.734, 9.245, 7.417], [3.401, 8.475, 10.608], [6.051, 6.814, 5.554], [1.551, 10.398, 10.717], [7.751, 3.126, 5.918], [8.515, 10.134, 10.767], [7.988, 1.445, 14.306], [7.171, 7.615, 16.484], [10.052, 4.372, 15.64], [1.903, 3.441, 7.004], [9.575, 6.244, 12.014], [0.908, 4.65, 6.481], [1.282, 4.084, 11.809], [5.628, 3.852, 15.712], [0.64, 10.018, 6.499], [0.274, 8.526, 6.007], [4.538, 0.976, 7.167], [0.546, 0.86, 9.891], [1.712, 7.989, 5.37], [2.398, 1.83, 12.795], [3.41, 10.27, 15.758], [2.162, 5.842, 22.139], [10.12, 2.193, 19.75], [10.135, 2.346, 21.933], [3.628, 6.304, 18.048], [2.162, 9.342, 22.142], [4.476, 2.412, 19.812], [2.187, 7.652, 18.535], [3.066, 9.699, 13.205], [10.169, 5.856, 19.734], [1.032, 5.794, 18.089], [3.628, 9.341, 23.54], [6.292, 0.598, 22.438], [7.408, 2.349, 22.14], [4.88, 5.847, 21.955], [6.292, 7.596, 22.438], [1.057, 9.397, 18.433], [4.923, 0.595, 23.912], [0.431, 2.138, 17.922], [7.738, 4.098, 23.956], [7.457, 7.5, 18.718], [8.317, 2.738, 18.98], [0.408, 4.046, 20.247], [7.405, 9.347, 22.143], [6.048, 0.606, 20.353], [3.628, 2.34, 23.54], [8.885, 2.346, 23.52], [10.177, 7.596, 23.887], [7.737, 0.599, 23.955], [10.133, 5.845, 21.932], [3.627, 5.841, 23.537], [4.88, 9.346, 21.956], [8.554, 5.541, 18.612], [2.945, 4.435, 17.668], [2.48, 7.59, 23.956], [2.418, 4.737, 15.76], [2.48, 4.091, 23.955], [4.923, 7.592, 23.913], [1.048, 0.591, 22.42], [1.661, 7.788, 16.485], [4.691, 5.977, 19.863], [1.048, 4.091, 22.418], [3.548, 7.693, 20.158], [2.48, 0.591, 23.96], [0.803, 6.002, 15.801], [8.885, 5.845, 23.52], [6.96, 4.14, 18.3], [8.855, 0.358, 19.701], [10.178, 4.093, 23.888], [1.62, 6.704, 14.067], [10.176, 0.596, 23.888], [4.923, 4.095, 23.914], [9.079, 8.578, 17.759], [4.881, 2.348, 21.957], [5.858, 2.274, 18.364], [6.106, 7.668, 20.323], [4.74, 9.415, 19.852], [0.893, 7.505, 20.201], [2.163, 2.34, 22.142], [10.1, 9.304, 19.791], [1.047, 7.592, 22.418], [8.884, 9.345, 23.52], [7.242, 0.851, 18.653], [7.407, 5.846, 22.141], [3.562, 0.589, 19.769], [8.897, 7.631, 20.114], [7.738, 7.596, 23.954], [6.292, 4.097, 22.438], [10.133, 9.346, 21.933], [9.556, 7.084, 15.482], [6.06, 10.243, 15.111], [6.017, 4.13, 20.247], [8.608, 9.473, 15.161], [4.198, 1.022, 13.761], [3.675, 9.107, 18.07], [0.778, 0.602, 20.331], [6.322, 9.412, 18.382], [7.189, 3.816, 16.248], [3.496, 4.28, 19.758], [10.072, 2.269, 15.706], [7.134, 10.03, 9.923], [9.335, 4.182, 10.832], [3.704, 5.725, 13.727], [7.828, 3.362, 12.459], [0.858, 0.659, 15.724], [5.025, 8.668, 16.327], [4.015, 7.625, 14.926], [8.136, 5.314, 14.16], [3.17, 2.452, 18.056], [1.944, 8.936, 14.628], [2.197, 0.598, 17.708], [4.795, 6.86, 12.203], [6.124, 6.027, 18.43], [5.946, 1.375, 12.587]]}, "structure_after_r2SCAN": {"cell_angstrom": [10.5, 10.5, 29.0], "elements": "O Si Si Si O O O Si O O O O O O O Si O O Si Si O O Si O O Si O O Si O Si O Si O Si O O O Si O O O O O Si Si O O O Si O O O O Si O O Si O O O O O Si O Si O Si Si Si O O O O Hf O O O Hf Hf O Hf O Hf Hf O O Hf O O O O Hf O O O O Hf Hf O O O Hf O O Hf O O O O Hf O Hf Hf O O Hf Hf Hf O O O O O O O O O Hf O O Hf Hf Hf Hf O O O O Hf O O O O O Ce O O O O O Ce O Sr Ce O O Ce O Sr O Ce Ce O O O", "tags": "0001010110010101001110110111000101111000000100001001010101111010110001011212121111122222121211121222222211212221121212112122121111212212112221111111111111111111111111", "positions_angstrom": [[7.743, 0.365, 5.373], [9.655, 6.299, 7.992], [7.18, 1.645, 6.248], [9.856, 7.39, 10.901], [1.966, 5.513, 5.575], [2.731, 3.837, 9.548], [10.245, 7.582, 7.207], [2.018, 8.976, 10.068], [8.526, 0.797, 11.839], [6.762, 8.245, 5.179], [7.498, 1.3, 7.826], [0.43, 2.114, 10.88], [8.402, 5.485, 7.342], [9.661, 0.122, 9.64], [0.429, 5.288, 7.914], [7.806, 0.295, 15.234], [3.124, 0.401, 6.6], [3.268, 7.054, 7.338], [8.929, 8.308, 16.103], [2.809, 4.468, 11.052], [5.11, 4.353, 17.009], [9.973, 4.476, 5.622], [4.062, 7.03, 10.809], [5.149, 2.594, 15.04], [5.882, 6.712, 7.166], [7.681, 1.905, 12.712], [8.952, 8.687, 11.285], [5.835, 5.102, 14.53], [1.796, 0.036, 7.47], [5.55, 1.588, 6.049], [4.544, 6.226, 7.924], [0.812, 7.931, 10.382], [3.195, 3.532, 8.016], [9.269, 6.605, 9.519], [1.222, 2.514, 12.343], [8.199, 0.925, 16.67], [10.663, 2.469, 13.519], [1.057, 1.199, 8.364], [6.973, 10.341, 8.375], [4.412, 6.795, 5.04], [4.245, 4.676, 7.542], [9.366, 8.758, 5.188], [4.045, 2.17, 8.125], [2.728, 6.084, 10.922], [7.913, 9.271, 5.768], [8.308, 4.665, 5.944], [7.144, 5.593, 5.141], [2.264, 9.379, 8.515], [4.01, 4.192, 12.066], [2.872, 6.86, 5.76], [5.365, 10.351, 8.017], [4.83, 6.5, 9.473], [7.734, 9.245, 7.417], [3.455, 8.501, 10.565], [6.051, 6.814, 5.554], [1.567, 10.386, 10.723], [7.751, 3.126, 5.918], [8.565, 10.15, 10.744], [8.19, 1.529, 14.252], [7.422, 7.709, 16.367], [10.289, 4.428, 15.512], [1.903, 3.441, 7.004], [9.7, 6.272, 12.011], [0.908, 4.65, 6.481], [1.415, 4.089, 11.838], [5.862, 3.904, 15.641], [0.64, 10.018, 6.499], [0.274, 8.526, 6.007], [4.538, 0.976, 7.167], [0.579, 0.856, 9.892], [1.712, 7.989, 5.37], [2.612, 1.84, 12.666], [3.669, 10.325, 15.674], [2.39, 5.944, 22.034], [10.366, 2.291, 19.649], [10.363, 2.449, 21.827], [3.867, 6.392, 17.962], [2.391, 9.445, 22.037], [4.716, 2.498, 19.712], [2.425, 7.739, 18.446], [3.267, 9.733, 13.141], [10.406, 5.952, 19.642], [1.267, 5.87, 17.988], [3.856, 9.443, 23.434], [6.521, 0.7, 22.332], [7.636, 2.451, 22.035], [5.108, 5.949, 21.85], [6.521, 7.698, 22.333], [1.301, 9.48, 18.332], [5.151, 0.697, 23.807], [0.68, 2.241, 17.806], [7.967, 4.2, 23.851], [7.701, 7.594, 18.622], [8.569, 2.821, 18.855], [0.648, 4.143, 20.138], [7.633, 9.45, 22.037], [6.283, 0.7, 20.246], [3.856, 2.443, 23.434], [9.113, 2.448, 23.415], [10.405, 7.699, 23.782], [7.965, 0.701, 23.85], [10.362, 5.948, 21.827], [3.855, 5.943, 23.432], [5.108, 9.449, 21.851], [8.793, 5.633, 18.526], [3.18, 4.52, 17.6], [2.708, 7.693, 23.851], [2.642, 4.788, 15.684], [2.708, 4.194, 23.85], [5.152, 7.695, 23.808], [1.276, 0.694, 22.315], [1.906, 7.844, 16.4], [4.937, 6.079, 19.759], [1.276, 4.193, 22.312], [3.782, 7.788, 20.07], [2.708, 0.693, 23.855], [1.024, 6.051, 15.731], [9.113, 5.947, 23.415], [7.208, 4.238, 18.221], [9.101, 0.456, 19.598], [10.407, 4.195, 23.783], [1.833, 6.742, 14.0], [10.404, 0.698, 23.783], [5.152, 4.197, 23.808], [9.33, 8.678, 17.651], [5.109, 2.45, 21.851], [6.102, 2.368, 18.27], [6.35, 7.769, 20.214], [4.98, 9.499, 19.753], [1.129, 7.596, 20.096], [2.391, 2.442, 22.036], [10.342, 9.404, 19.69], [1.276, 7.694, 22.312], [9.112, 9.448, 23.415], [7.478, 0.944, 18.574], [7.635, 5.949, 22.036], [3.809, 0.67, 19.654], [9.136, 7.733, 20.011], [7.966, 7.698, 23.849], [6.521, 4.199, 22.333], [10.361, 9.448, 21.827], [9.811, 7.171, 15.394], [6.306, 10.279, 15.026], [6.268, 4.232, 20.134], [8.872, 9.562, 15.052], [4.407, 1.053, 13.713], [3.915, 9.178, 17.974], [1.025, 0.708, 20.208], [6.553, 9.498, 18.268], [7.423, 3.871, 16.169], [3.751, 4.378, 19.667], [10.277, 2.302, 15.679], [7.168, 10.048, 9.923], [9.533, 4.229, 10.793], [3.893, 5.756, 13.701], [8.06, 3.427, 12.418], [1.141, 0.688, 15.684], [5.255, 8.712, 16.241], [4.22, 7.662, 14.866], [8.35, 5.386, 14.127], [3.407, 2.545, 17.981], [2.116, 9.013, 14.576], [2.464, 0.668, 17.622], [4.907, 6.938, 12.146], [6.364, 6.136, 18.312], [6.139, 1.481, 12.545]]}, "run_times": ["melt and quench of 2 cells with the learned potential PET-MAD, 64 runs (166 atoms): 2,033 to 5,588 s each on 4 vCPUs (AMD EPYC, Intel Xeon).", "r²SCAN relaxation, 128 runs (166 atoms): 487 to 14,001 s each on 16 vCPUs (AMD EPYC, Intel Xeon).", "HSE06 single point, 4 runs (166 atoms): 531 to 1,068 s each on 16 vCPUs (AMD EPYC, Intel Xeon)."]}